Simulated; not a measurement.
{"formula": "Fe3Ga4", "space_group": "C2/m", "property": "vacancy", "of": {"defect": "Fe vacancy", "site": ["Fe", "4i", 0.4914, 0, 0.3056], "charge": 0}, "method": {"name": "r²SCAN supercell, relaxed in a fixed cell", "program": "dft", "known_error": "In 25 pure metals the vacancy's energy was 0.3 eV from the measured one on average and up to 1.1 eV off; no alloy or metallic compound was checked, and of magnetic compounds only two oxides, whose O vacancies were 0.3 and 0.9 eV too high."}, "notes": ["It is in an antiferromagnetic supercell of 126 atoms that repeats every 10.1 Å.", "In the compound the chemical potential of Fe is at most its element's, and wherever it is lower, the vacancy costs less by as much.", "An element's sites are numbered in the order in which the structure lists them.", "The remaining notes are on the crystal's structure and ground state.", "r²SCAN can give a metal moments that are too large, or that the real one lacks, and can choose the wrong order."], "structure": {"cell": {"a": 10.076, "b": 7.623, "c": 7.807, "beta": 106.39}, "sites": [["Fe", "2a", 0, 0, 0], ["Fe", "4i", 0.2213, 0, 0.6398], ["Fe", "4i", 0.4914, 0, 0.3056], ["Fe", "8j", 0.136, 0.2018, 0.8474], ["Ga", "4i", 0.0406, 0, 0.3477], ["Ga", "4i", 0.2665, 0, 0.081], ["Ga", "8j", 0.1086, 0.2965, 0.1513], ["Ga", "8j", 0.1467, 0.3159, 0.5466]], "relaxed_in": "r²SCAN", "starting_structure": "a measured one from the Crystallography Open Database"}, "values": {"formation_energy_with_its_atom_put_in_its_element_eV": 0.68, "the_same_with_no_atom_moved_eV": 1.13, "element_as": "ferromagnetic bcc Fe (space group Im-3m)", "change_of_net_moment_muB": 2.1}, "ground_state": {"method": "r²SCAN", "program": "dft", "energy_above_hull_meV_per_atom": 0, "magnetic_order": "antiferromagnetic"}, "notes_on_the_results": {"notes": ["Of the sites that DFT relaxed, the cheapest is Fe3.", "Relaxing moves the nearest atoms: 7 Ga by 0.06 to 0.24 Å inwards; 3 Fe by 0.01 to 0.13 Å outwards.", "A learned potential (PET-OMat) gave DFT its first guesses, and found no other low minimum by pushing the atoms around this vacancy. Also relaxed: Fe4, 0.30 eV higher (its largest move is Ga's 0.25 Å); Fe1, 0.48 eV higher (its largest move is Ga's 0.09 Å); Fe2, 0.81 eV higher (its largest move is Ga's 0.18 Å). That comparison is only on the relaxation's coarser k-points."]}, "run_times": {"this_property": ["Choice of a supercell: 2 s on 16 vCPUs (AMD EPYC).", "The learned potential PET-OMat, relaxations of a supercell with a vacancy (125 atoms, 4 defect positions): 70 s on 16 vCPUs (AMD EPYC).", "r²SCAN relaxation in a fixed cell, 5 runs (12 k-points, spin-polarised): from 2.3 min (125 atoms, 4 steps) to 8.2 min (125 atoms, 5 steps) on 16 vCPUs (AMD EPYC), summing to 25 min.", "r²SCAN single point, 6 runs (spin-polarised): from 19 s (42 atoms, 36 k-points) to 5.7 min (125 atoms, 12 k-points) on 16 vCPUs (AMD EPYC), summing to 16 min.", "r²SCAN single point (125 atoms, 81 k-points, spin-polarised): 15 min on 32 vCPUs (Intel Xeon).", "Together these used 19 vCPU-hours.", "Its runs, timed or not, include those on the perfect crystal, but not any shared ones behind its element's energy."]}}